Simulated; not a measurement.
{"formula": "Sr2AlSbTe5", "space_group": "Cmc2_1", "property": "Bader charges", "method": {"name": "r²SCAN+rVV10, with Bader's analysis of the density", "program": "our DFT code", "known_error": "In our tests on over 100 crystals, our DFT code's and VASP's mean charges of an element differed by 0.01 e in the median, and by about 0.3 e at most, in perchlorates, where our DFT code's match a calculation with all the electrons."}, "notes": ["Sites are numbered by element in the order of the structure's list, and are given only where an element's atoms differ by 0.05 e or more.", "A Bader charge is not an oxidation state: in a salt it's usually smaller, and in an alloy it also counts how the atoms share the space.", "Our own script averages the atoms' charges, and gives any maximum of the density on a bond between two like atoms of a non-metal or metalloid to those atoms.", "The values leave out spin–orbit coupling.", "The remaining notes are on the crystal's structure and ground state.", "The gap in r²SCAN+rVV10 is typically 20 to 30% too narrow, by our tests."], "values": {"mean_charges_e": {"Sr": 1.49, "Al": 1.95, "Sb": 0.69, "Te": -1.13}, "charges_of_unlike_sites_e": {"Te1": -1.25, "Te2": -0.85, "Te3": -1.07, "Te4": -1.05, "Te5": -1.41}, "mean_basin_volumes_Å3": {"Sr": 20.8, "Al": 8.6, "Sb": 25.0, "Te": 44.4}}, "structure": {"cell": {"a": 4.372, "b": 19.714, "c": 13.8}, "sites": [["Sr", "4a", 0, 0.1125, 0], ["Sr", "4a", 0, 0.1264, 0.3609], ["Al", "4a", 0, 0.4395, 0.2542], ["Sb", "4a", 0, 0.2086, 0.656], ["Te", "4a", 0, 0.0403, 0.646], ["Te", "4a", 0, 0.2843, 0.0069], ["Te", "4a", 0, 0.3129, 0.3184], ["Te", "4a", 0, 0.3545, 0.6786], ["Te", "4a", 0, 0.4952, 0.9157]], "relaxed_in": "r²SCAN+rVV10", "starting_structure": "a calculated one from the Alexandria database"}, "ground_state": {"method": "r²SCAN+rVV10", "program": "our DFT code", "energy_above_hull_meV_per_atom": 20, "magnetic_order": "none"}, "run_times": {"this_property": ["Our DFT code, r²SCAN+rVV10 single point with Bader charges (18 atoms, 80 k-points): 35 s on 16 vCPUs (AMD EPYC)."]}}